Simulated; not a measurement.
{"formula": "Ba2Sr(BO3)2", "space_group": "C2/m", "property": "refractive index and optical absorption", "method": {"name": "r²SCAN by independent particles, moved to HSE06's gap, without excitons, local fields, phonons or spin–orbit coupling", "program": "dft", "known_error": "In our tests on 54 crystals with direct gaps over 1.2 eV, it missed the refractive index measured below the gap by 3% on average, while Abbe numbers were about a quarter too high, and absorption near the edge was often only half the measured."}, "notes": ["The remaining notes are on the crystal's structure and ground state.", "The gap in r²SCAN is typically 20 to 30% too narrow, by our tests."], "values": {"refractive_index_at_long_wavelengths": 1.75, "electronic_permittivity": 3.07, "refractive_index_at_589_nm": 1.77, "refractive_index_at_589_nm_by_polarisation": {"at 14° from c": 1.73, "along b": 1.78, "at 16° from a": 1.8}, "birefringence_at_long_wavelengths": 0.073, "birefringence_at_589_nm": 0.077, "abbe_number": 55, "onset_of_direct_absorption_at_1_per_μm_eV": 6.26, "onset_above_band_gap_eV": 0.93, "onset_of_direct_absorption_at_10_per_μm_eV": 7.05, "direct_absorption_at_589_nm_per_μm": 0, "efficiency_of_an_ideal_solar_cell_0.5_μm_thick_by_direct_absorption_percent": 0.0}, "structure": {"cell": {"a": 9.827, "b": 5.492, "c": 6.896, "beta": 119.61}, "sites": [["Ba", "4i", 0.2063, 0, 0.683], ["Sr", "2a", 0, 0, 0], ["B", "4i", 0.4485, 0, 0.2555], ["O", "4i", 0.2882, 0, 0.1666], ["O", "8j", 0.0303, 0.2825, 0.2946]], "relaxed_in": "r²SCAN", "starting_structure": "a calculated one, made by putting other elements into a structure from the Materials Project or the Crystallography Open Database and relaxing it with the learned potential PET-OMat"}, "ground_state": {"method": "r²SCAN", "program": "dft", "energy_above_hull_meV_per_atom": 0, "magnetic_order": "none"}, "notes_on_the_results": {"notes": ["Every transition is moved up by 1.09 eV, which makes the least direct gap 5.33 eV, as in HSE06. That is also its band gap.", "The transition across r²SCAN's least direct gap, at Γ, is forbidden or nearly so: its Kane energy 2|p|²/m is under 0.01 eV. The first transition at that point whose mean Kane energy is 1 eV or more lies 1.65 eV higher.", "Direct absorption that is under 1 per μm, but can still matter in a thick piece, begins at the least direct gap of 5.33 eV.", "Some polarisation reaches 1 per μm at 6.18 eV, and at 6.39 eV all of them do, a spread of 0.20 eV. The first polarisation lies at 3° from a and the last at 17° from c, 75° apart.", "Up to 12 eV, the mean ε₂, smoothed, has a peak of 4.2 at 9.5 eV.", "The onsets share the error of HSE06's gap. In our tests on crystals other than halides to which it gave 4 to 6 eV, HSE06 missed 14 measured band gaps by 0.4 eV on average, nearly always too narrow, and 28 edges of absorption by as much, either way."]}, "run_times": {"this_property": ["HSE06 single point with band energies (11 atoms, 36 k-points, bands at 3 k-points): 12 s on 16 vCPUs (AMD EPYC).", "r²SCAN single point with independent-particle optics, 2 runs (11 atoms, 100 k-points): 11 s (1 k-point for the optics, 35 empty bands) and 4.4 min (50 empty bands) on 4 vCPUs (AMD EPYC).", "Together these used 22 vCPU-minutes."]}}